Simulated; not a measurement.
{"formula": "LuBi2O4I", "space_group": "P4/mmm", "property": "band gap under pressure", "method": {"name": "r²SCAN, from cells of slightly less and more volume with the shape and atoms relaxed, at 0 K", "program": "dft", "known_error": "In our tests of r²SCAN on nine mostly stiff crystals without moments, the gap's dE/d ln V was on average 1.0 eV from the measured one and its dE/dP 7 meV per GPa, though a soft crystal's error per GPa can be many times that."}, "notes": ["The slopes leave out spin–orbit coupling, which can change them.", "The remaining notes are on the crystal's structure and ground state.", "The gap in r²SCAN is typically 20 to 30% too narrow, by our tests.", "With spin–orbit coupling a gap in r²SCAN is usually too narrow, so it needn't be nearer the real one than the gap without."], "caution": "Some of these results are doubtful; see the notes after them.", "structure": {"cell": {"a": 3.879, "c": 9.668}, "sites": [["Lu", "1a", 0, 0, 0], ["Bi", "2h", 0.5, 0.5, 0.2528], ["O", "4i", 0, 0.5, 0.1384], ["I", "1b", 0, 0, 0.5]], "relaxed_in": "r²SCAN", "starting_structure": "a measured one from the Crystallography Open Database"}, "values": {"gap_slope_with_pressure_meV_per_GPa": 108, "gap_slope_with_log_volume_eV": -7.35, "least_direct_gap_slope_with_log_volume_eV": null, "hydrostatic_bulk_modulus_GPa": 68.3}, "ground_state": {"method": "r²SCAN", "program": "dft", "energy_above_hull_meV_per_atom": 0, "band_gap_eV": 1.81, "band_gap_with_spin_orbit_eV": 1.38, "magnetic_order": "none"}, "notes_on_the_results": {"notes": ["With 2% less and more volume (steps of 0.02 in ln V), and the shape and atoms relaxed, the pressure changes by +1.44 and −1.30 GPa, which is a bulk modulus of 68.3 GPa. Each 1% of volume changes a by 0.18% and c by 0.64%.", "The r²SCAN gap changes by +142 meV when squeezed and by −151 meV when stretched, so dE/d ln V is −7.35 eV and dE/dP is 107.6 meV per GPa.", "The least direct gap changes by +114 meV when squeezed and by −168 meV when stretched. Those make no single slope. The squeezed side alone gives a dE/d ln V of −5.68 eV and the stretched side −8.38, and neither counts as a result."]}, "run_times": {"this_property": ["r²SCAN relaxation in a fixed cell, 5 runs (8 atoms, 256 k-points): from 10 s (1 step) to 20 s (4 steps) on 4 vCPUs (AMD EPYC), summing to 75 s.", "r²SCAN single point with band energies, 3 runs (8 atoms, bands at 24 k-points): from 7 s (72 k-points) to 7 s (64 k-points) on 4 vCPUs (AMD EPYC), summing to 21 s.", "Together these used 6.4 vCPU-minutes."]}}